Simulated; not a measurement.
{"formula": "SnGe7Te8", "space_group": "R3m", "property": "orbital make-up of the electronic states", "method": {"name": "r²SCAN+rVV10, with Löwdin's projections of the states", "program": "our DFT code", "known_error": "In our tests on 61 crystals, our DFT code and VASP agreed within 0.05 eV on a centre and 1 point on a share nine times in ten, but another choice of orbitals often changes a share by 10 to 60% of itself, and typically moves a centre by 0.1 eV, or by 0.3 for an early metal's d and 0.7 for a metal's p."}, "notes": ["Our DFT code projects the states on free atoms' orbitals, made orthogonal by Löwdin's method, and our own script averages over energy, so counts and shares are approximate.", "A shell's centre is the mean energy of the middle 80% of its filled states, over all its element's atoms, and its marks are the means around their 10% and 90% points. Its count includes its share of the bonds, so a formally empty shell has one too.", "Energies are from the valence-band top, and states are counted down to −17 eV. A shell may have gaps between its marks, so its centre is a mean and needn't be a level. Weight in a distant band can pull a mark far out, and the centre too.", "The shares of the highest filled and the lowest empty state are means over any states that are degenerate with them. Those within 0.3 eV can differ, since a flatter band nearby can outweigh that state.", "The rest of the states lies in shells that aren't named, such as most elements' outer s, or in no orbital, as between the atoms.", "These states are calculated without spin–orbit coupling, which would split Sn 5p and Te 5p, and could mix or swap the make-up of the band edges.", "The remaining notes are on the crystal's structure and ground state.", "The ground state's two gaps alone don't show whether spin–orbit coupling has inverted the bands."], "caution": "The crystal's structure or ground state is in some doubt; see the notes after the results.", "structure": {"cell": {"a": 8.415, "c": 21.837}, "sites": [["Sn", "3a", 0, 0, 0], ["Ge", "3a", 0, 0, 0.4979], ["Ge", "9b", 0.1672, 0.8328, 0.3267], ["Ge", "9b", 0.1662, 0.8338, 0.8279], ["Te", "3a", 0, 0, 0.2611], ["Te", "3a", 0, 0, 0.7614], ["Te", "9b", 0.1619, 0.8381, 0.5923], ["Te", "9b", 0.1685, 0.8315, 0.0964]], "relaxed_in": "r²SCAN+rVV10", "starting_structure": "an ordered model of a disordered alloy, made by putting other elements into a structure from the Materials Project or the Crystallography Open Database and relaxing it with the learned potential PET-OMat"}, "values": {"filled_shells": {"Sn 5s": {"electrons_per_atom": 1.8, "centre_eV": -6.48, "lower_mark_eV": -10.2, "upper_mark_eV": -1.1}, "Sn 5p": {"electrons_per_atom": 2.1, "centre_eV": null, "lower_mark_eV": null, "upper_mark_eV": -1.4}, "Ge 4s": {"electrons_per_atom": 1.9, "centre_eV": -7.72, "lower_mark_eV": -11.4, "upper_mark_eV": -1.7}, "Ge 4p": {"electrons_per_atom": 2.2, "centre_eV": null, "lower_mark_eV": null, "upper_mark_eV": -1.5}, "Te 5s": {"electrons_per_atom": 1.8, "centre_eV": -11.73, "lower_mark_eV": -13.0, "upper_mark_eV": -6.9}, "Te 5p": {"electrons_per_atom": 4.1, "centre_eV": -3.37, "lower_mark_eV": -7.3, "upper_mark_eV": -1.2}}, "shares_within_0.3_eV_of_the_valence_band_top_percent": {"Te 5p": 57, "Ge 4s": 18, "Ge 4p": 11, "Sn 5s": 8, "Te 5s": 2, "Sn 5p": 2, "the rest": 2}, "shares_within_0.3_eV_of_the_conduction_band_bottom_percent": {"Ge 4p": 65, "Te 5p": 11, "Te 5s": 9, "Sn 5p": 7, "Ge 4s": 3, "the rest": 4}, "shares_of_the_highest_filled_state_percent": {"Te 5p": 43, "Ge 4p": 21, "Sn 5s": 16, "Ge 4s": 12, "Te 5s": 4, "the rest": 3}, "shares_of_the_lowest_empty_state_percent": {"Ge 4p": 80, "Te 5s": 11, "Te 5p": 4, "Ge 4s": 1, "the rest": 4}}, "ground_state": {"method": "r²SCAN+rVV10", "program": "our DFT code", "energy_above_hull_meV_per_atom": 30, "magnetic_order": "none"}, "notes_on_the_results": {"notes": ["Part of Sn 5p lies far down, among the s bands, which pull its lower mark down to −11.6 eV, and can pull its centre too, which comes out at −4.22 eV, so neither is given as a value.", "Part of Ge 4p lies far down, among the s bands, which pull its lower mark down to −10.5 eV, and can pull its centre too, which comes out at −3.97 eV, so neither is given as a value.", "The remaining notes are on the crystal's structure and ground state.", "In r²SCAN+rVV10, a gap as narrow as this crystal's is often half the real one, or less."]}, "run_times": {"this_property": ["Our DFT code, r²SCAN+rVV10 single point with density of states (16 atoms, 5×5×5 k-mesh, 8×8×8 k-mesh for the density of states): 68 s on 16 vCPUs (Intel Xeon)."]}}